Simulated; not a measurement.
{"formula": "Ba2Co5P4", "space_group": "C2/m", "property": "relaxed structure and formation energy", "method": {"name": "r²SCAN", "program": "dft", "known_error": "On magnetic metals in our tests, it missed measured formation enthalpies by 0.08 eV per atom and volumes by 2% on average. Its competing phases and elements may have used any of our builds. Put on one zero, their energies agreed within 0.13 meV per atom in nine of ten, but about one magnetic run in fifty ended in another state."}, "notes": ["A learned potential took the relaxation's first steps, and DFT finished it. No distortion of lower symmetry was looked for, except any that an order of spins or orbitals brings, so the crystal may be unstable against one.", "The hull is built from a list of measured and predicted phases of these elements, in the same method. Most of those were relaxed by a learned potential and then loosely by DFT, which in a few left the potential's cell as it was.", "In our tests the cohesive energies of 22 transition metals missed by 0.4 eV per atom on average, and a compound carries its elements' errors in proportion.", "The states at the Fermi level are averaged over about 0.1 eV.", "A label such as Co1 counts that element's sites, in the structure's order.", "The formation energy is relative to bcc Ba, ferromagnetic fcc Co (lower in r²SCAN than its usual form) and black P (measured enthalpies usually start from red P or else from white P, which lies higher).", "Our list of phases has no other structure of this formula, so none was compared.", "r²SCAN puts the magnetic metals Cr, Fe and Co too low in energy beside many of their compounds, so one that has been made can seem unstable, most of all where that element is among its competing phases. In our tests, the formation energies of CoSb, Co₂P, Zr₂Co, HfCo₂, FeGe, FeSi and Cr₃Si lay about 0.1 to 0.2 eV per atom above measured ones, but those of Pt's alloys with Cr or Fe (CrPt₃, FePt, FePt₃ and Fe₃Pt) lay about as far below.", "r²SCAN can give a metal moments that are too large, or that the real one lacks, and can choose the wrong order."], "values": {"formation_energy_eV_per_atom": -0.721, "energy_above_hull_meV_per_atom": 60, "cohesive_energy_eV_per_atom": 4.47, "band_gap_eV": 0.0, "states_at_fermi_level_per_eV_per_atom": 0.46, "unenhanced_sommerfeld_coefficient_mJ_per_K2_per_mol_of_atoms": 1.07, "density_g_per_cm3": 6.29, "volume_Å3_per_atom": 16.63, "magnetic_order": "antiferromagnetic", "kind_of_order_is_decided_in_this_method": true, "net_moment_μB_per_formula_unit": 0.0, "dimensions_of_bonding": 3, "is_polar": false, "nearest_neighbours_Å": {"Co–P": 2.16, "Ba–P": 3.23}, "neighbours": {"Ba": "7 P at 3.23 to 3.39 Å and 2 Co at 3.36 Å", "Co1": "6 P (4 at 2.37 and 2 at 2.76 Å) and 6 Co (2 at 2.38 and 4 at 2.51 Å) [CoP₆ octahedron, uneven bonds, angles 76 to 104°]", "Co2": "4 P (1 at 2.18, 1 at 2.24 and 2 at 2.33 Å) and 5 Co (1 at 2.38, 2 at 2.59 and 2 at 2.73 Å) [CoP₄ tetrahedron, angles 101 to 127°]", "Co3": "4 P (2 at 2.16, 1 at 2.19 and 1 at 2.27 Å) and 4 Co (2 at 2.51 and 2 at 2.73 Å)", "P1": "4 Co (2 at 2.16, 1 at 2.24 and 1 at 2.76 Å) and 5 Ba (1 at 3.23, 2 at 3.29 and 2 at 3.39 Å)", "P2": "7 Co at 2.18 to 2.37 Å and 2 Ba at 3.25 Å"}, "shortest_distances_of_other_pairs_Å": {"Ba–Ba": 3.67}, "lowest_mixture_of_other_formulas": [{"formula": "BaCo2P2", "space_group": "I4/mmm", "share_of_atoms": 0.909, "formation_energy_eV_per_atom": -0.859, "structure_is_by_analogy": true}, {"formula": "Co", "share_of_atoms": 0.091}], "energy_above_that_mixture_meV_per_atom": 60}, "structure": {"cell": {"a": 11.724, "b": 3.733, "c": 9.613, "beta": 119.59}, "sites": [["Ba", "4i", 0.3229, 0, 0.3597], ["Co", "2a", 0, 0, 0], ["Co", "4i", 0.1652, 0, 0.9241], ["Co", "4i", 0.4703, 0, 0.8097], ["P", "4i", 0.0276, 0, 0.3027], ["P", "4i", 0.3604, 0, 0.9483]], "relaxed_in": "r²SCAN", "before_relaxation": {"source": "a calculated one, made by putting other elements into a structure from the Materials Project or the Crystallography Open Database and relaxing it with the learned potential PET-OMat", "space_group": "C2/m", "cell": {"a": 11.781, "b": 3.75, "c": 9.668, "beta": 119.32}, "sites": [["Ba", "4i", 0.3186, 0, 0.3573], ["Co", "2a", 0, 0, 0], ["Co", "4i", 0.1651, 0, 0.9223], ["Co", "4i", 0.4739, 0, 0.8094], ["P", "4i", 0.0251, 0, 0.3041], ["P", "4i", 0.3605, 0, 0.9476]]}}, "notes_on_the_results": {"notes": ["Through its 7 P, Ba shares faces with 3 Ba and 1 Co, edges with 4 Ba and 7 Co, and corners with 4 Ba and 17 Co. Through its 6 P, Co1 shares faces with 2 Ba and 6 Co, edges with 2 Co, and corners with 12 Ba and 8 Co (Co–P–Co 127 to 141°). Through its 4 P, Co2 shares a face with 1 Co, edges with 3 Ba and 4 Co, and corners with 5 Ba and 10 Co (Co–P–Co 106 to 144°). Through its 4 P, Co3 shares faces with 2 Co, edges with 4 Ba and 3 Co, and corners with 6 Ba and 6 Co (Co–P–Co 118 to 144°)."]}, "run_times": {"relaxation_and_ground_state": ["The learned potential PET-OMat, first guess at the structure, which DFT may not use (11 atoms): 11 s on 4 vCPUs (AMD EPYC).", "r²SCAN single point, 2 runs (11 atoms): 22 s (48 k-points, spin-polarised) and 25 s (288 k-points, light settings) on 4 vCPUs (Intel Xeon).", "r²SCAN single point, 15 runs (spin-polarised): from 15 s (11 atoms, 288 k-points, light settings) to 86 s (44 atoms, 72 k-points, light settings) on 16 vCPUs (AMD EPYC), summing to 9.3 min.", "r²SCAN relaxation, 2 runs (spin-polarised, 6 steps): 27 s (11 atoms, 200 k-points) and 70 s (22 atoms, 120 k-points) on 16 vCPUs (AMD EPYC).", "r²SCAN single point, 3 runs (spin-polarised, light settings): from 1.8 min to 4.1 min (both of those: 22 atoms, 144 k-points) on 16 vCPUs (AMD EPYC), summing to 8.2 min.", "r²SCAN single point with band energies (22 atoms, 270 k-points, bands at 204 k-points, spin-polarised): 2.3 min on 16 vCPUs (AMD EPYC).", "Together these used 5.8 vCPU-hours."]}}